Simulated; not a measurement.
{"material": "amorphous Ta₀.₉Ga₀.₁O₂.₄ on 4H-SiC", "family": "amorphous insulators on GaN and silicon carbide", "design": {"channel": "4H-SiC", "host": "Ta", "guest": "Ga", "share": 0.1, "nitrogen": 0}, "what": "one periodic stack of amorphous Ta₀.₉Ga₀.₁O₂.₄ and 4H-SiC(0001), with two interfaces", "formula": "Ga3Ta25C120H24O79Si120", "method": "Quenched from the melt with the learned potential PET-MAD, and partly relaxed in r²SCAN with the channel's inner planes held. The barriers use this stack's line-up, HSE06 edges for the channel, and dielectric-dependent PBE0 edges for the vibrating glass. The channel is two mirrored halves, whose backs are capped with hydrogen and face each other across a gap.", "check_against_measurements": {"summary": "Barriers for holes were compared with 18 photoemission values from three groups, mostly of simple oxides on GaN. A change of insulator within one group's values was 0.63 eV off, against 1.03 eV for predicting no change, but among the metal oxides alone it was hardly better than predicting no change. Barriers for electrons failed the same check (1.6 eV off, no better than no change), and oxynitrides, the interface's own dipole and the other properties are unchecked.", "properties": {"barrier for holes": {"bar": "missed, with an error in a change of 0.63 eV, where 0.5 was allowed and predicting no change gives 1.03", "least_change_taken_as_resolved": "0.65 eV"}}, "failed": {"barrier for electrons": "an error in a change of 1.63 eV, against a bar of 0.50 and 1.60 for predicting no change"}}, "known_limit": "Against 12 measured cases on GaN and SiC, ten of this method's conduction edges were within about 0.8 eV, as often high as low. MgO's was about 3 eV too low, and that of an oxide of Al and Ti 1.5 eV too high. So a change in the barrier for electrons between insulators was no better than predicting none.", "caveats": ["By our own rule, a cell is partly crystallised if its cations' strongest Bragg peak is over half a perfect crystal's. Glassy ones have 0.15 to 0.4 of it, and some lie between.", "The hybrid's gaps of these glasses can miss those of real films by about 2 eV either way. Silica's is 9.9 eV against a measured 8.9 (Afanas'ev and Stesmans, 2000), and MgO's barriers on GaN are 2.3 eV for holes and 0.1 for electrons, against a measured 1.2 and 2.8 (Supardan and colleagues, 2019)."], "quench_ps": 13.8, "partly_crystallised": false, "strongest_bragg_peak_of_the_cations": 0.288, "barriers_ev": {"electrons": -0.144, "holes": 2.663}, "r2scan_gap_at_one_k_point_ev": 2.172, "largest_force_left_ev_angstrom": 0.054, "structure_from_learned_potential": {"lattice_angstrom": [[9.228, 5.328, 0.0], [-9.228, 5.328, 0.0], [0.0, 0.0, 44.931]], "sites_fractional": [["Si", 0.0019, 0.505, 0.6099], ["Si", 0.1691, 0.8366, 0.6087], ["Si", 0.9945, 0.9972, 0.6111], ["Si", 0.1683, 0.3438, 0.6116], ["Si", 0.3332, 0.6716, 0.609], ["Si", 0.3308, 0.1681, 0.6123], ["Si", 0.4988, 0.5034, 0.6079], ["Si", 0.6652, 0.8352, 0.6091], ["Si", 0.5023, 0.008, 0.6082], ["Si", 0.6642, 0.34, 0.6114], ["Si", 0.8293, 0.6672, 0.6109], ["Si", 0.8358, 0.172, 0.6101], ["C", 0.1669, 0.6702, 0.5949], ["C", 0.3333, 0.0055, 0.5953], ["C", 0.1642, 0.17, 0.5989], ["C", 0.3328, 0.5043, 0.5953], ["C", 0.5002, 0.8382, 0.5958], ["C", 0.4961, 0.3329, 0.5961], ["C", 0.6667, 0.6696, 0.5949], ["C", 0.8327, 0.0036, 0.596], ["C", 0.6704, 0.1748, 0.5966], ["C", 0.8327, 0.5028, 0.5968], ["C", 0.9988, 0.8333, 0.5966], ["C", 0.0009, 0.3371, 0.5961], ["Si", 0.1665, 0.6671, 0.5536], ["Si", 0.3332, 0.0014, 0.5538], ["Si", 0.1664, 0.1674, 0.5552], ["Si", 0.3328, 0.5004, 0.5537], ["Si", 0.4999, 0.8339, 0.5538], ["Si", 0.4989, 0.3323, 0.5542], ["Si", 0.667, 0.6672, 0.5536], ["Si", 0.8335, 0.0008, 0.5541], ["Si", 0.6678, 0.1687, 0.5542], ["Si", 0.833, 0.5005, 0.5545], ["Si", 0.9994, 0.8329, 0.5543], ["Si", 0.0002, 0.3338, 0.5542], ["C", 0.1667, 0.5, 0.54], ["C", 0.3333, 0.8333, 0.54], ["C", 0.1667, 1.0, 0.54], ["C", 0.3333, 0.3333, 0.54], ["C", 0.5, 0.6667, 0.54], ["C", 0.5, 0.1667, 0.54], ["C", 0.6667, 0.5, 0.54], ["C", 0.8333, 0.8333, 0.54], ["C", 0.6667, 1.0, 0.54], ["C", 0.8333, 0.3333, 0.54], ["C", 0.0, 0.6667, 0.54], ["C", 0.0, 0.1667, 0.54], ["Si", 0.1667, 0.5, 0.4978], ["Si", 0.3333, 0.8333, 0.4978], ["Si", 0.1667, 1.0, 0.4978], ["Si", 0.3333, 0.3333, 0.4978], ["Si", 0.5, 0.6667, 0.4978], ["Si", 0.5, 0.1667, 0.4978], ["Si", 0.6667, 0.5, 0.4978], ["Si", 0.8333, 0.8333, 0.4978], ["Si", 0.6667, 1.0, 0.4978], ["Si", 0.8333, 0.3333, 0.4978], ["Si", 0.0, 0.6667, 0.4978], ["Si", 0.0, 0.1667, 0.4978], ["C", 0.1667, 0.6667, 0.4838], ["C", 0.3333, 0.0, 0.4838], ["C", 0.1667, 0.1667, 0.4838], ["C", 0.3333, 0.5, 0.4838], ["C", 0.5, 0.8333, 0.4838], ["C", 0.5, 0.3333, 0.4838], ["C", 0.6667, 0.6667, 0.4838], ["C", 0.8333, 0.0, 0.4838], ["C", 0.6667, 0.1667, 0.4838], ["C", 0.8333, 0.5, 0.4838], ["C", 0.0, 0.8333, 0.4838], ["C", 0.0, 0.3333, 0.4838], ["Si", 0.1667, 0.6667, 0.4418], ["Si", 0.3333, 0.0, 0.4418], ["Si", 0.1667, 0.1667, 0.4418], ["Si", 0.3333, 0.5, 0.4418], ["Si", 0.5, 0.8333, 0.4418], ["Si", 0.5, 0.3333, 0.4418], ["Si", 0.6667, 0.6667, 0.4418], ["Si", 0.8333, 0.0, 0.4418], ["Si", 0.6667, 0.1667, 0.4418], ["Si", 0.8333, 0.5, 0.4418], ["Si", 0.0, 0.8333, 0.4418], ["Si", 0.0, 0.3333, 0.4418], ["C", 1.0, 0.5, 0.4279], ["C", 0.1667, 0.8333, 0.4279], ["C", 0.0, 0.0, 0.4279], ["C", 0.1667, 0.3333, 0.4279], ["C", 0.3333, 0.6667, 0.4279], ["C", 0.3333, 0.1667, 0.4279], ["C", 0.5, 0.5, 0.4279], ["C", 0.6667, 0.8333, 0.4279], ["C", 0.5, 1.0, 0.4279], ["C", 0.6667, 0.3333, 0.4279], ["C", 0.8333, 0.6667, 0.4279], ["C", 0.8333, 0.1667, 0.4279], ["Si", 1.0, 0.5, 0.3858], ["Si", 0.1667, 0.8333, 0.3858], ["Si", 0.0, 0.0, 0.3858], ["Si", 0.1667, 0.3333, 0.3858], ["Si", 0.3333, 0.6667, 0.3858], ["Si", 0.3333, 0.1667, 0.3858], ["Si", 0.5, 0.5, 0.3858], ["Si", 0.6667, 0.8333, 0.3858], ["Si", 0.5, 1.0, 0.3858], ["Si", 0.6667, 0.3333, 0.3858], ["Si", 0.8333, 0.6667, 0.3858], ["Si", 0.8333, 0.1667, 0.3858], ["C", 0.1667, 0.6667, 0.3717], ["C", 0.3333, 0.0, 0.3717], ["C", 0.1667, 0.1667, 0.3717], ["C", 0.3333, 0.5, 0.3717], ["C", 0.5, 0.8333, 0.3717], ["C", 0.5, 0.3333, 0.3717], ["C", 0.6667, 0.6667, 0.3717], ["C", 0.8333, 0.0, 0.3717], ["C", 0.6667, 0.1667, 0.3717], ["C", 0.8333, 0.5, 0.3717], ["C", 0.0, 0.8333, 0.3717], ["C", 0.0, 0.3333, 0.3717], ["H", 0.1667, 0.6667, 0.3479], ["H", 0.3333, 0.0, 0.3479], ["H", 0.1667, 0.1667, 0.3479], ["H", 0.3333, 0.5, 0.3479], ["H", 0.5, 0.8333, 0.3479], ["H", 0.5, 0.3333, 0.3479], ["H", 0.6667, 0.6667, 0.3479], ["H", 0.8333, 0.0, 0.3479], ["H", 0.6667, 0.1667, 0.3479], ["H", 0.8333, 0.5, 0.3479], ["H", 0.0, 0.8333, 0.3479], ["H", 0.0, 0.3333, 0.3479], ["Si", 0.9995, 0.4994, 0.0016], ["Si", 0.1669, 0.8356, 0.002], ["Si", 0.001, 0.0, 0.0024], ["Si", 0.1664, 0.3299, 0.0007], ["Si", 0.3302, 0.661, 0.9997], ["Si", 0.3344, 0.169, 0.0004], ["Si", 0.4954, 0.4992, 0.9984], ["Si", 0.6669, 0.8374, 0.9974], ["Si", 0.4999, 0.001, 0.9987], ["Si", 0.6639, 0.3359, 0.9999], ["Si", 0.8369, 0.6692, 0.9995], ["Si", 0.8348, 0.1696, 0.9997], ["C", 0.1669, 0.6667, 0.0145], ["C", 0.3349, 0.0025, 0.0137], ["C", 0.1681, 0.1667, 0.0152], ["C", 0.3321, 0.4978, 0.0144], ["C", 0.4977, 0.8317, 0.0128], ["C", 0.4988, 0.3358, 0.0141], ["C", 0.6661, 0.6676, 0.0113], ["C", 0.8327, 0.0009, 0.0139], ["C", 0.6663, 0.169, 0.0135], ["C", 0.8324, 0.5003, 0.014], ["C", 0.9993, 0.833, 0.0154], ["C", 0.0014, 0.334, 0.014], ["Si", 0.1672, 0.6667, 0.0563], ["Si", 0.3341, 0.0008, 0.0559], ["Si", 0.1673, 0.167, 0.0566], ["Si", 0.3335, 0.4997, 0.056], ["Si", 0.4997, 0.833, 0.0552], ["Si", 0.4997, 0.3339, 0.0559], ["Si", 0.6664, 0.667, 0.0548], ["Si", 0.8325, 0.9998, 0.0558], ["Si", 0.6665, 0.167, 0.0556], ["Si", 0.8328, 0.4999, 0.056], ["Si", 0.9994, 0.8329, 0.0567], ["Si", 0.0001, 0.3332, 0.0561], ["C", 0.1667, 0.5, 0.0699], ["C", 0.3333, 0.8333, 0.0699], ["C", 0.1667, 1.0, 0.0699], ["C", 0.3333, 0.3333, 0.0699], ["C", 0.5, 0.6667, 0.0699], ["C", 0.5, 0.1667, 0.0699], ["C", 0.6667, 0.5, 0.0699], ["C", 0.8333, 0.8333, 0.0699], ["C", 0.6667, 1.0, 0.0699], ["C", 0.8333, 0.3333, 0.0699], ["C", 0.0, 0.6667, 0.0699], ["C", 0.0, 0.1667, 0.0699], ["Si", 0.1667, 0.5, 0.1121], ["Si", 0.3333, 0.8333, 0.1121], ["Si", 0.1667, 1.0, 0.1121], ["Si", 0.3333, 0.3333, 0.1121], ["Si", 0.5, 0.6667, 0.1121], ["Si", 0.5, 0.1667, 0.1121], ["Si", 0.6667, 0.5, 0.1121], ["Si", 0.8333, 0.8333, 0.1121], ["Si", 0.6667, 1.0, 0.1121], ["Si", 0.8333, 0.3333, 0.1121], ["Si", 0.0, 0.6667, 0.1121], ["Si", 0.0, 0.1667, 0.1121], ["C", 0.1667, 0.6667, 0.1261], ["C", 0.3333, 0.0, 0.1261], ["C", 0.1667, 0.1667, 0.1261], ["C", 0.3333, 0.5, 0.1261], ["C", 0.5, 0.8333, 0.1261], ["C", 0.5, 0.3333, 0.1261], ["C", 0.6667, 0.6667, 0.1261], ["C", 0.8333, 0.0, 0.1261], ["C", 0.6667, 0.1667, 0.1261], ["C", 0.8333, 0.5, 0.1261], ["C", 0.0, 0.8333, 0.1261], ["C", 0.0, 0.3333, 0.1261], ["Si", 0.1667, 0.6667, 0.1681], ["Si", 0.3333, 0.0, 0.1681], ["Si", 0.1667, 0.1667, 0.1681], ["Si", 0.3333, 0.5, 0.1681], ["Si", 0.5, 0.8333, 0.1681], ["Si", 0.5, 0.3333, 0.1681], ["Si", 0.6667, 0.6667, 0.1681], ["Si", 0.8333, 0.0, 0.1681], ["Si", 0.6667, 0.1667, 0.1681], ["Si", 0.8333, 0.5, 0.1681], ["Si", 0.0, 0.8333, 0.1681], ["Si", 0.0, 0.3333, 0.1681], ["C", 1.0, 0.5, 0.182], ["C", 0.1667, 0.8333, 0.182], ["C", 0.0, 0.0, 0.182], ["C", 0.1667, 0.3333, 0.182], ["C", 0.3333, 0.6667, 0.182], ["C", 0.3333, 0.1667, 0.182], ["C", 0.5, 0.5, 0.182], ["C", 0.6667, 0.8333, 0.182], ["C", 0.5, 1.0, 0.182], ["C", 0.6667, 0.3333, 0.182], ["C", 0.8333, 0.6667, 0.182], ["C", 0.8333, 0.1667, 0.182], ["Si", 1.0, 0.5, 0.2242], ["Si", 0.1667, 0.8333, 0.2242], ["Si", 0.0, 0.0, 0.2242], ["Si", 0.1667, 0.3333, 0.2242], ["Si", 0.3333, 0.6667, 0.2242], ["Si", 0.3333, 0.1667, 0.2242], ["Si", 0.5, 0.5, 0.2242], ["Si", 0.6667, 0.8333, 0.2242], ["Si", 0.5, 1.0, 0.2242], ["Si", 0.6667, 0.3333, 0.2242], ["Si", 0.8333, 0.6667, 0.2242], ["Si", 0.8333, 0.1667, 0.2242], ["C", 0.1667, 0.6667, 0.2382], ["C", 0.3333, 0.0, 0.2382], ["C", 0.1667, 0.1667, 0.2382], ["C", 0.3333, 0.5, 0.2382], ["C", 0.5, 0.8333, 0.2382], ["C", 0.5, 0.3333, 0.2382], ["C", 0.6667, 0.6667, 0.2382], ["C", 0.8333, 0.0, 0.2382], ["C", 0.6667, 0.1667, 0.2382], ["C", 0.8333, 0.5, 0.2382], ["C", 0.0, 0.8333, 0.2382], ["C", 0.0, 0.3333, 0.2382], ["H", 0.1667, 0.6667, 0.262], ["H", 0.3333, 0.0, 0.262], ["H", 0.1667, 0.1667, 0.262], ["H", 0.3333, 0.5, 0.262], ["H", 0.5, 0.8333, 0.262], ["H", 0.5, 0.3333, 0.262], ["H", 0.6667, 0.6667, 0.262], ["H", 0.8333, 0.0, 0.262], ["H", 0.6667, 0.1667, 0.262], ["H", 0.8333, 0.5, 0.262], ["H", 0.0, 0.8333, 0.262], ["H", 0.0, 0.3333, 0.262], ["O", 0.6328, 0.5106, 0.9094], ["Ta", 0.2853, 0.4859, 0.933], ["O", 0.2252, 0.1896, 0.7409], ["Ga", 0.6161, 0.4772, 0.7766], ["O", 0.7303, 0.6663, 0.7696], ["O", 0.4731, 0.4847, 0.9614], ["O", 0.7637, 0.1932, 0.7136], ["Ta", 0.9486, 0.6407, 0.7106], ["O", 0.6554, 0.6599, 0.6918], ["O", 0.3635, 0.6155, 0.902], ["Ta", 0.1777, 0.5337, 0.6726], ["O", 0.1843, 0.8208, 0.8627], ["O", 0.9898, 0.6539, 0.7511], ["O", 0.6702, 0.8569, 0.9614], ["O", 0.1577, 0.8295, 0.9659], ["O", 0.4105, 0.8797, 0.6934], ["O", 0.9114, 0.61, 0.9072], ["Ta", 0.0243, 0.6677, 0.9426], ["O", 0.3224, 0.6678, 0.6451], ["Ta", 0.1222, 0.0885, 0.7753], ["Ta", 0.3661, 0.2618, 0.8371], ["Ta", 0.2914, 0.7508, 0.8823], ["O", 0.6716, 0.8332, 0.6451], ["O", 0.0328, 0.3795, 0.6982], ["O", 0.6535, 0.3596, 0.6474], ["O", 0.3408, 0.85, 0.7982], ["O", 0.4533, 0.9394, 0.89], ["O", 0.8337, 0.1727, 0.9638], ["Ta", 0.8653, 0.1091, 0.8233], ["O", 0.331, 0.4186, 0.8479], ["Ta", 0.9045, 0.1862, 0.6869], ["Ta", 0.9326, 0.2357, 0.8974], ["O", 0.917, 0.8335, 0.8772], ["O", 0.1144, 0.6598, 0.6935], ["O", 0.8248, 0.5528, 0.8478], ["Ta", 0.7891, 0.6372, 0.8806], ["Ga", 0.117, 0.9385, 0.8755], ["O", 0.9374, 0.8008, 0.7009], ["O", 0.9987, 0.1206, 0.9155], ["O", 0.0462, 0.18, 0.7988], ["O", 0.025, 0.0075, 0.9664], ["O", 0.8466, 0.1794, 0.6474], ["O", 0.0905, 0.4, 0.9157], ["O", 0.2136, 0.1132, 0.8567], ["O", 0.8123, 0.3122, 0.8734], ["O", 0.5022, 0.5036, 0.6438], ["Ta", 0.8077, 0.8333, 0.6735], ["O", 0.1935, 0.85, 0.6451], ["O", 0.6465, 0.3517, 0.9636], ["O", 0.9734, 0.1864, 0.86], ["O", 0.8661, 0.6752, 0.9636], ["O", 0.4926, 0.9988, 0.7449], ["Ta", 0.5173, 0.9172, 0.8178], ["O", 0.5089, 0.0072, 0.9627], ["O", 0.2575, 0.7064, 0.7519], ["O", 0.5186, 0.4663, 0.8101], ["O", 0.1686, 0.9921, 0.9145], ["O", 0.304, 0.1852, 0.7986], ["O", 0.4141, 0.7401, 0.8464], ["O", 0.3359, 0.6072, 0.7036], ["Ta", 0.5199, 0.3506, 0.9332], ["O", 0.9668, 0.9666, 0.6468], ["Ta", 0.6091, 0.4788, 0.6747], ["O", 0.5525, 0.7403, 0.8029], ["O", 0.5928, 0.8095, 0.7441], ["O", 0.1191, 0.9089, 0.783], ["O", 0.1686, 0.3159, 0.9642], ["Ta", 0.5967, 0.1812, 0.7305], ["O", 0.4835, 0.1676, 0.6985], ["O", 0.3239, 0.1519, 0.6498], ["O", 0.6309, 0.6602, 0.8619], ["O", 0.7651, 0.4807, 0.7021], ["O", 0.0211, 0.5133, 0.6456], ["Ta", 0.417, 0.777, 0.7267], ["O", 0.1127, 0.5385, 0.8627], ["O", 0.4756, 0.0467, 0.838], ["O", 0.3108, 0.6227, 0.9635], ["O", 0.3363, 0.1794, 0.9633], ["O", 0.3211, 0.3231, 0.9185], ["O", 0.8365, 0.9207, 0.8137], ["O", 0.8089, 0.6628, 0.6474], ["Ta", 0.147, 0.7475, 0.7806], ["O", 0.0004, 0.5091, 0.9646], ["O", 0.6084, 0.3255, 0.7585], ["O", 0.4312, 0.3753, 0.6962], ["Ta", 0.5889, 0.1361, 0.8751], ["O", 0.8121, 0.9831, 0.6968], ["O", 0.6862, 0.0168, 0.7917], ["Ta", 0.2585, 0.1895, 0.6989], ["Ta", 0.3444, 0.9815, 0.6703], ["O", 0.6884, 0.0324, 0.8488], ["O", 0.5321, 0.2114, 0.9093], ["Ta", 0.4843, 0.6046, 0.8359], ["O", 0.0446, 0.6081, 0.8088], ["O", 0.8868, 0.3033, 0.8166], ["O", 0.5315, 0.2793, 0.8556], ["O", 0.1753, 0.3766, 0.6475], ["O", 0.2148, 0.9963, 0.699], ["O", 0.9227, 0.9712, 0.7579], ["O", 0.7276, 0.1061, 0.9082], ["Ga", 0.6718, 0.0197, 0.946], ["Ta", 0.1559, 0.1273, 0.9374], ["O", 0.0861, 0.1765, 0.6895], ["Ta", 0.9459, 0.4662, 0.8417], ["Ta", 0.7384, 0.8463, 0.7746], ["O", 0.1895, 0.7129, 0.9179], ["O", 0.502, 0.0246, 0.6442]]}, "structure_after_r2scan": {"lattice_angstrom": [[9.228, 5.328, 0.0], [-9.228, 5.328, 0.0], [0.0, 0.0, 44.931]], "sites_fractional": [["Si", 0.0021, 0.503, 0.6096], ["Si", 0.1692, 0.8343, 0.6085], ["Si", 0.9953, 0.9954, 0.6108], ["Si", 0.1684, 0.3409, 0.6109], ["Si", 0.3336, 0.6694, 0.6088], ["Si", 0.3311, 0.1657, 0.6125], ["Si", 0.4991, 0.5016, 0.6079], ["Si", 0.6657, 0.8336, 0.6091], ["Si", 0.5025, 0.0057, 0.6082], ["Si", 0.6648, 0.3381, 0.6111], ["Si", 0.83, 0.6655, 0.6104], ["Si", 0.8359, 0.1698, 0.61], ["C", 0.1671, 0.6683, 0.5949], ["C", 0.3337, 0.0038, 0.5954], ["C", 0.1647, 0.1679, 0.599], ["C", 0.3336, 0.5026, 0.5952], ["C", 0.5007, 0.8366, 0.596], ["C", 0.4962, 0.3313, 0.5963], ["C", 0.6666, 0.668, 0.595], ["C", 0.8331, 0.0019, 0.5961], ["C", 0.6703, 0.1727, 0.5967], ["C", 0.8334, 0.5012, 0.5967], ["C", 0.9997, 0.8321, 0.5965], ["C", 0.0007, 0.3351, 0.596], ["Si", 0.1665, 0.6668, 0.5535], ["Si", 0.3333, 0.0012, 0.5537], ["Si", 0.1665, 0.167, 0.555], ["Si", 0.333, 0.5002, 0.5536], ["Si", 0.5, 0.8335, 0.5538], ["Si", 0.4988, 0.3319, 0.5542], ["Si", 0.6669, 0.6669, 0.5536], ["Si", 0.8334, 0.0005, 0.554], ["Si", 0.6678, 0.1684, 0.5542], ["Si", 0.8332, 0.5001, 0.5543], ["Si", 0.9996, 0.8326, 0.5541], ["Si", 0.0001, 0.3334, 0.554], ["C", 0.1667, 0.5, 0.54], ["C", 0.3333, 0.8333, 0.54], ["C", 0.1667, 1.0, 0.54], ["C", 0.3333, 0.3333, 0.54], ["C", 0.5, 0.6667, 0.54], ["C", 0.5, 0.1667, 0.54], ["C", 0.6667, 0.5, 0.54], ["C", 0.8333, 0.8333, 0.54], ["C", 0.6667, 1.0, 0.54], ["C", 0.8333, 0.3333, 0.54], ["C", 0.0, 0.6667, 0.54], ["C", 0.0, 0.1667, 0.54], ["Si", 0.1667, 0.5, 0.4978], ["Si", 0.3333, 0.8333, 0.4978], ["Si", 0.1667, 1.0, 0.4978], ["Si", 0.3333, 0.3333, 0.4978], ["Si", 0.5, 0.6667, 0.4978], ["Si", 0.5, 0.1667, 0.4978], ["Si", 0.6667, 0.5, 0.4978], ["Si", 0.8333, 0.8333, 0.4978], ["Si", 0.6667, 1.0, 0.4978], ["Si", 0.8333, 0.3333, 0.4978], ["Si", 0.0, 0.6667, 0.4978], ["Si", 0.0, 0.1667, 0.4978], ["C", 0.1667, 0.6667, 0.4838], ["C", 0.3333, 0.0, 0.4838], ["C", 0.1667, 0.1667, 0.4838], ["C", 0.3333, 0.5, 0.4838], ["C", 0.5, 0.8333, 0.4838], ["C", 0.5, 0.3333, 0.4838], ["C", 0.6667, 0.6667, 0.4838], ["C", 0.8333, 0.0, 0.4838], ["C", 0.6667, 0.1667, 0.4838], ["C", 0.8333, 0.5, 0.4838], ["C", 0.0, 0.8333, 0.4838], ["C", 0.0, 0.3333, 0.4838], ["Si", 0.1667, 0.6667, 0.4418], ["Si", 0.3333, 0.0, 0.4418], ["Si", 0.1667, 0.1667, 0.4418], ["Si", 0.3333, 0.5, 0.4418], ["Si", 0.5, 0.8333, 0.4418], ["Si", 0.5, 0.3333, 0.4418], ["Si", 0.6667, 0.6667, 0.4418], ["Si", 0.8333, 0.0, 0.4418], ["Si", 0.6667, 0.1667, 0.4418], ["Si", 0.8333, 0.5, 0.4418], ["Si", 0.0, 0.8333, 0.4418], ["Si", 0.0, 0.3333, 0.4418], ["C", 1.0, 0.5, 0.4279], ["C", 0.1667, 0.8333, 0.4279], ["C", 0.0, 0.0, 0.4279], ["C", 0.1667, 0.3333, 0.4279], ["C", 0.3333, 0.6667, 0.4279], ["C", 0.3333, 0.1667, 0.4279], ["C", 0.5, 0.5, 0.4279], ["C", 0.6667, 0.8333, 0.4279], ["C", 0.5, 1.0, 0.4279], ["C", 0.6667, 0.3333, 0.4279], ["C", 0.8333, 0.6667, 0.4279], ["C", 0.8333, 0.1667, 0.4279], ["Si", 1.0, 0.5, 0.3858], ["Si", 0.1667, 0.8333, 0.3858], ["Si", 0.0, 0.0, 0.3858], ["Si", 0.1667, 0.3333, 0.3858], ["Si", 0.3333, 0.6667, 0.3858], ["Si", 0.3333, 0.1667, 0.3858], ["Si", 0.5, 0.5, 0.3858], ["Si", 0.6667, 0.8333, 0.3858], ["Si", 0.5, 1.0, 0.3858], ["Si", 0.6667, 0.3333, 0.3858], ["Si", 0.8333, 0.6667, 0.3858], ["Si", 0.8333, 0.1667, 0.3858], ["C", 0.1667, 0.6667, 0.3717], ["C", 0.3333, 0.0, 0.3717], ["C", 0.1667, 0.1667, 0.3717], ["C", 0.3333, 0.5, 0.3717], ["C", 0.5, 0.8333, 0.3717], ["C", 0.5, 0.3333, 0.3717], ["C", 0.6667, 0.6667, 0.3717], ["C", 0.8333, 0.0, 0.3717], ["C", 0.6667, 0.1667, 0.3717], ["C", 0.8333, 0.5, 0.3717], ["C", 0.0, 0.8333, 0.3717], ["C", 0.0, 0.3333, 0.3717], ["H", 0.1667, 0.6667, 0.3479], ["H", 0.3333, 0.0, 0.3479], ["H", 0.1667, 0.1667, 0.3479], ["H", 0.3333, 0.5, 0.3479], ["H", 0.5, 0.8333, 0.3479], ["H", 0.5, 0.3333, 0.3479], ["H", 0.6667, 0.6667, 0.3479], ["H", 0.8333, 0.0, 0.3479], ["H", 0.6667, 0.1667, 0.3479], ["H", 0.8333, 0.5, 0.3479], ["H", 0.0, 0.8333, 0.3479], ["H", 0.0, 0.3333, 0.3479], ["Si", 0.9992, 0.4966, 0.0019], ["Si", 0.1667, 0.8323, 0.0019], ["Si", 0.0008, 0.9974, 0.0025], ["Si", 0.1655, 0.3263, 0.0008], ["Si", 0.3302, 0.6582, 0.9998], ["Si", 0.334, 0.1652, 0.0006], ["Si", 0.4949, 0.496, 0.9982], ["Si", 0.6669, 0.8344, 0.9975], ["Si", 0.4998, 0.9979, 0.9987], ["Si", 0.6635, 0.3323, 0.0001], ["Si", 0.8365, 0.6662, 0.9995], ["Si", 0.8342, 0.1669, 0.9996], ["C", 0.167, 0.6642, 0.0144], ["C", 0.3345, 0.9992, 0.0136], ["C", 0.1678, 0.1638, 0.0152], ["C", 0.3319, 0.495, 0.0143], ["C", 0.4976, 0.8289, 0.0127], ["C", 0.4984, 0.333, 0.0139], ["C", 0.6658, 0.6648, 0.011], ["C", 0.833, 0.9987, 0.0138], ["C", 0.6661, 0.1663, 0.0135], ["C", 0.8318, 0.4975, 0.014], ["C", 0.9992, 0.8306, 0.0153], ["C", 0.0009, 0.3313, 0.0139], ["Si", 0.1672, 0.6663, 0.0563], ["Si", 0.3339, 0.0001, 0.0559], ["Si", 0.1673, 0.1665, 0.0566], ["Si", 0.3334, 0.499, 0.056], ["Si", 0.4995, 0.8323, 0.0552], ["Si", 0.4994, 0.3334, 0.0559], ["Si", 0.6662, 0.6664, 0.0549], ["Si", 0.8326, 0.9995, 0.0558], ["Si", 0.6664, 0.1666, 0.0556], ["Si", 0.8326, 0.4994, 0.056], ["Si", 0.9994, 0.8325, 0.0566], ["Si", 0.0, 0.3327, 0.0561], ["C", 0.1667, 0.5, 0.0699], ["C", 0.3333, 0.8333, 0.0699], ["C", 0.1667, 1.0, 0.0699], ["C", 0.3333, 0.3333, 0.0699], ["C", 0.5, 0.6667, 0.0699], ["C", 0.5, 0.1667, 0.0699], ["C", 0.6667, 0.5, 0.0699], ["C", 0.8333, 0.8333, 0.0699], ["C", 0.6667, 1.0, 0.0699], ["C", 0.8333, 0.3333, 0.0699], ["C", 0.0, 0.6667, 0.0699], ["C", 0.0, 0.1667, 0.0699], ["Si", 0.1667, 0.5, 0.1121], ["Si", 0.3333, 0.8333, 0.1121], ["Si", 0.1667, 1.0, 0.1121], ["Si", 0.3333, 0.3333, 0.1121], ["Si", 0.5, 0.6667, 0.1121], ["Si", 0.5, 0.1667, 0.1121], ["Si", 0.6667, 0.5, 0.1121], ["Si", 0.8333, 0.8333, 0.1121], ["Si", 0.6667, 1.0, 0.1121], ["Si", 0.8333, 0.3333, 0.1121], ["Si", 0.0, 0.6667, 0.1121], ["Si", 0.0, 0.1667, 0.1121], ["C", 0.1667, 0.6667, 0.1261], ["C", 0.3333, 0.0, 0.1261], ["C", 0.1667, 0.1667, 0.1261], ["C", 0.3333, 0.5, 0.1261], ["C", 0.5, 0.8333, 0.1261], ["C", 0.5, 0.3333, 0.1261], ["C", 0.6667, 0.6667, 0.1261], ["C", 0.8333, 0.0, 0.1261], ["C", 0.6667, 0.1667, 0.1261], ["C", 0.8333, 0.5, 0.1261], ["C", 0.0, 0.8333, 0.1261], ["C", 0.0, 0.3333, 0.1261], ["Si", 0.1667, 0.6667, 0.1681], ["Si", 0.3333, 0.0, 0.1681], ["Si", 0.1667, 0.1667, 0.1681], ["Si", 0.3333, 0.5, 0.1681], ["Si", 0.5, 0.8333, 0.1681], ["Si", 0.5, 0.3333, 0.1681], ["Si", 0.6667, 0.6667, 0.1681], ["Si", 0.8333, 0.0, 0.1681], ["Si", 0.6667, 0.1667, 0.1681], ["Si", 0.8333, 0.5, 0.1681], ["Si", 0.0, 0.8333, 0.1681], ["Si", 0.0, 0.3333, 0.1681], ["C", 1.0, 0.5, 0.182], ["C", 0.1667, 0.8333, 0.182], ["C", 0.0, 0.0, 0.182], ["C", 0.1667, 0.3333, 0.182], ["C", 0.3333, 0.6667, 0.182], ["C", 0.3333, 0.1667, 0.182], ["C", 0.5, 0.5, 0.182], ["C", 0.6667, 0.8333, 0.182], ["C", 0.5, 1.0, 0.182], ["C", 0.6667, 0.3333, 0.182], ["C", 0.8333, 0.6667, 0.182], ["C", 0.8333, 0.1667, 0.182], ["Si", 1.0, 0.5, 0.2242], ["Si", 0.1667, 0.8333, 0.2242], ["Si", 0.0, 0.0, 0.2242], ["Si", 0.1667, 0.3333, 0.2242], ["Si", 0.3333, 0.6667, 0.2242], ["Si", 0.3333, 0.1667, 0.2242], ["Si", 0.5, 0.5, 0.2242], ["Si", 0.6667, 0.8333, 0.2242], ["Si", 0.5, 1.0, 0.2242], ["Si", 0.6667, 0.3333, 0.2242], ["Si", 0.8333, 0.6667, 0.2242], ["Si", 0.8333, 0.1667, 0.2242], ["C", 0.1667, 0.6667, 0.2382], ["C", 0.3333, 0.0, 0.2382], ["C", 0.1667, 0.1667, 0.2382], ["C", 0.3333, 0.5, 0.2382], ["C", 0.5, 0.8333, 0.2382], ["C", 0.5, 0.3333, 0.2382], ["C", 0.6667, 0.6667, 0.2382], ["C", 0.8333, 0.0, 0.2382], ["C", 0.6667, 0.1667, 0.2382], ["C", 0.8333, 0.5, 0.2382], ["C", 0.0, 0.8333, 0.2382], ["C", 0.0, 0.3333, 0.2382], ["H", 0.1667, 0.6667, 0.262], ["H", 0.3333, 0.0, 0.262], ["H", 0.1667, 0.1667, 0.262], ["H", 0.3333, 0.5, 0.262], ["H", 0.5, 0.8333, 0.262], ["H", 0.5, 0.3333, 0.262], ["H", 0.6667, 0.6667, 0.262], ["H", 0.8333, 0.0, 0.262], ["H", 0.6667, 0.1667, 0.262], ["H", 0.8333, 0.5, 0.262], ["H", 0.0, 0.8333, 0.262], ["H", 0.0, 0.3333, 0.262], ["O", 0.6317, 0.4943, 0.9093], ["Ta", 0.2897, 0.4776, 0.9344], ["O", 0.2255, 0.1768, 0.7401], ["Ga", 0.6237, 0.4634, 0.7781], ["O", 0.7339, 0.6526, 0.771], ["O", 0.4699, 0.4784, 0.9609], ["O", 0.7668, 0.1871, 0.7134], ["Ta", 0.9525, 0.6356, 0.7102], ["O", 0.6572, 0.6568, 0.6916], ["O", 0.3623, 0.6029, 0.9021], ["Ta", 0.1774, 0.5267, 0.6717], ["O", 0.1849, 0.8042, 0.8622], ["O", 0.9944, 0.6475, 0.7508], ["O", 0.6698, 0.8515, 0.9614], ["O", 0.1584, 0.8234, 0.9656], ["O", 0.4143, 0.8691, 0.6935], ["O", 0.9096, 0.592, 0.9073], ["Ta", 0.0223, 0.6608, 0.943], ["O", 0.3228, 0.6645, 0.645], ["Ta", 0.1272, 0.0767, 0.7746], ["Ta", 0.3688, 0.2458, 0.837], ["Ta", 0.2921, 0.7364, 0.8829], ["O", 0.6729, 0.8311, 0.6453], ["O", 0.0347, 0.374, 0.6981], ["O", 0.6539, 0.3557, 0.6471], ["O", 0.3449, 0.8345, 0.7984], ["O", 0.4537, 0.9241, 0.8906], ["O", 0.8327, 0.1684, 0.9635], ["Ta", 0.8699, 0.0946, 0.8236], ["O", 0.3326, 0.3997, 0.8486], ["Ta", 0.9067, 0.1806, 0.6866], ["Ta", 0.9343, 0.2277, 0.8977], ["O", 0.9186, 0.816, 0.877], ["O", 0.1197, 0.6571, 0.6931], ["O", 0.8258, 0.5366, 0.8472], ["Ta", 0.7901, 0.6201, 0.8804], ["Ga", 0.118, 0.9215, 0.8753], ["O", 0.9404, 0.7946, 0.7004], ["O", 0.9975, 0.109, 0.9151], ["O", 0.0487, 0.1652, 0.7986], ["O", 0.0251, 0.0013, 0.9664], ["O", 0.8467, 0.1748, 0.6474], ["O", 0.0927, 0.3893, 0.916], ["O", 0.2167, 0.094, 0.8559], ["O", 0.8111, 0.2963, 0.8728], ["O", 0.5015, 0.5, 0.644], ["Ta", 0.8108, 0.8297, 0.6729], ["O", 0.1928, 0.8439, 0.645], ["O", 0.6462, 0.3444, 0.9635], ["O", 0.9743, 0.1735, 0.8602], ["O", 0.8656, 0.6696, 0.9634], ["O", 0.5, 0.9881, 0.7449], ["Ta", 0.5205, 0.9, 0.8182], ["O", 0.5088, 0.0031, 0.9627], ["O", 0.2607, 0.6955, 0.7515], ["O", 0.5212, 0.4517, 0.8109], ["O", 0.1672, 0.9814, 0.9142], ["O", 0.3081, 0.1741, 0.7981], ["O", 0.4154, 0.725, 0.847], ["O", 0.3369, 0.5953, 0.7031], ["Ta", 0.5175, 0.3353, 0.9332], ["O", 0.9687, 0.9641, 0.6466], ["Ta", 0.6118, 0.4759, 0.6742], ["O", 0.5566, 0.726, 0.8041], ["O", 0.5937, 0.7916, 0.7447], ["O", 0.1277, 0.8988, 0.7826], ["O", 0.1677, 0.3088, 0.9642], ["Ta", 0.5991, 0.1707, 0.7306], ["O", 0.4843, 0.1542, 0.6988], ["O", 0.3228, 0.1458, 0.6503], ["O", 0.632, 0.6437, 0.8621], ["O", 0.7687, 0.4777, 0.7016], ["O", 0.0211, 0.5096, 0.6456], ["Ta", 0.4204, 0.7631, 0.7263], ["O", 0.1106, 0.5199, 0.8626], ["O", 0.4761, 0.0291, 0.8386], ["O", 0.3108, 0.6176, 0.9635], ["O", 0.3363, 0.1725, 0.9632], ["O", 0.3198, 0.3106, 0.9186], ["O", 0.8407, 0.9057, 0.8144], ["O", 0.8099, 0.6598, 0.647], ["Ta", 0.1503, 0.7345, 0.7804], ["O", 0.001, 0.5041, 0.9648], ["O", 0.6149, 0.3137, 0.7592], ["O", 0.4372, 0.3668, 0.6965], ["Ta", 0.5896, 0.1205, 0.875], ["O", 0.818, 0.9785, 0.6972], ["O", 0.691, 0.9999, 0.7919], ["Ta", 0.2619, 0.1812, 0.6974], ["Ta", 0.3446, 0.9682, 0.6705], ["O", 0.6894, 0.0162, 0.8489], ["O", 0.5296, 0.1972, 0.9091], ["Ta", 0.4835, 0.5875, 0.8367], ["O", 0.0474, 0.5912, 0.8081], ["O", 0.8863, 0.2865, 0.8158], ["O", 0.536, 0.2638, 0.855], ["O", 0.175, 0.3714, 0.647], ["O", 0.2165, 0.9874, 0.6988], ["O", 0.9251, 0.956, 0.7584], ["O", 0.7283, 0.0943, 0.9082], ["Ga", 0.6711, 0.0136, 0.9463], ["Ta", 0.1545, 0.1171, 0.937], ["O", 0.0906, 0.1725, 0.6891], ["Ta", 0.9466, 0.4503, 0.8407], ["Ta", 0.7412, 0.8322, 0.7751], ["O", 0.1868, 0.7025, 0.9176], ["O", 0.5022, 0.0208, 0.6443]]}, "definitions": "The barrier for holes is the channel's valence edge less the insulator's, and that for electrons is the insulator's conduction edge less the channel's. By our own rule, the glass's valence edge passes over one filled level for every 20 anions, which in oxides usually puts it 0.2 to 0.7 eV under the highest, and with nitrogen can put it further. Its conduction edge passes over up to as many empty levels that are spread over fewer than ten atoms.", "run_times": ["r²SCAN and HSE06 on the channel's crystal (8 atoms): 8 s on 16 vCPUs (Intel Xeon).", "melt, quench and vibrations of the glass with PET-MAD, 6 runs (102 atoms): 1,835 to 2,426 s each on 4 vCPUs (AMD EPYC).", "r²SCAN relaxation of the glass in the DFT code, 6 runs (102 atoms): 229 to 603 s each on 16 vCPUs (AMD EPYC).", "levels of the glass in the DFT code, once with HSE06 and twice with dielectric-dependent PBE0, 6 runs (102 atoms): 253 to 460 s each on 16 vCPUs (AMD EPYC, Intel Xeon).", "melt and quench of the insulator on the channel with PET-MAD, 10 runs (275 atoms): 1,042 to 1,812 s each on 16 vCPUs (AMD EPYC).", "r²SCAN relaxation of the stack in the DFT code, 10 runs (371 atoms): 186 to 407 s each on 16 vCPUs (AMD EPYC, Intel Xeon)."]}